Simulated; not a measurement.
{"title": "Selective deposition: the packing of a layer of nPrCOOH [butanoic acid] on bare TiN(100)", "series": [{"series": "Selective deposition: a layer of nPrCOOH [butanoic acid] on each surface", "what_changes": "the surface"}, {"series": "Selective deposition: a layer of each inhibitor on bare TiN(100)", "what_changes": "the inhibitor"}], "layer": "a layer of C₄H₇O₂ from nPrCOOH, held by O–Ti bonds", "equation": "nPrCOOH → C₄H₇O₂* + ½ H₂", "notation": "A star marks what is bound to the surface.", "method": {"slab": "The slab was cut from the bulk crystal, with 4 atomic layers. The lowest 2 are held at the bulk's places. Its pattern was then repeated in a wider cell. For this record DFT relaxed all but the 80 held atoms of the slab's 160 (Ti₈₀N₈₀), in a periodic cell of 13.36 by 13.36 Å at 90° (1.78 nm²) that is 25 Å high.", "dft": "Plane-wave PAW DFT, with a cutoff of 540 eV (around which the plane waves fade out), a 2×2 mesh of k-points shifted from Γ by 0.5 and 0.5 of a step, Gaussian smearing of 0.2 eV and a dipole correction. Each gas is one molecule in a box, at the same cutoff. Structures were converged on r²SCAN+rVV10's own forces, nearly always to 0.04 eV/Å, and to 0.1 unless a doubt says otherwise, by our optimiser, in which a learned potential only chooses the next point. Each energy is then a single point with a search for lower electronic states, magnetic ones included. The values in optB88-vdW, rev-vdW-DF2 and RPBE are such single points on r²SCAN+rVV10's structures, and not those methods' own minima or saddles. RPBE has no dispersion term, so can put a state that dispersion binds, as it does a large adsorbed molecule, far too high.", "form": "Its form is the product of a first reaction on the clean face: scission of its O–H bond at the face's N. Our rule on r²SCAN+rVV10's rates picked it as the likeliest to last, of the forms that were calculated. The hydrogen that it leaves on the face is taken to go as H₂, with no barrier calculated. The fragment may well go on to lose more, which this layer leaves out.", "search": "Molecules were added one at a time, from 1077 starts in all, which the potential PET-MAD (PET-MAD-S 1.6, learned from r²SCAN without spin), with D3(BJ) added, relaxed and ranked. The molecules could change their sites, and evenly spaced starts were tried too. The best were also annealed from 450 K with a second learned potential. At each listed coverage DFT took a few steps from the best few of each search, and relaxed the lowest. A lower packing may exist."}, "known_errors": ["This method's transition states missed our check against measurements: r²SCAN+rVV10 put 18 of 19, mostly of small molecules on silicon and metals, lower against the gas than experiments do, and was off by 0.38 eV on average (76% of their mean size, or 3.7 decades in a rate at 250 °C), and rev-vdW-DF2 by 0.30 eV (59%). A second check judged r²SCAN+rVV10's mean errors by pass marks that we fixed beforehand. Its measurements are mostly of small molecules, and its desorptions mostly of weakly bound ones, near 200 K. The 55 free-energy barriers to desorption from metals were 22% off, mostly too high, which passes, but is no better than guessing one value for all (rev-vdW-DF2 was 30% off, mostly too low, and misses). Without Au and Ag r²SCAN+rVV10's error is 32%, which would miss. The 31 on bare oxides and graphite were 18% off, which passes (rev-vdW-DF2 was 29% off, and misses). The 20 prefactors of desorption were 1.5 decades off, mostly too high, which only just passes, but is no better than guessing one value for all. The 16 free-energy barriers to a first reaction on metals were 26% off, mostly too low, which misses (rev-vdW-DF2 was 26% off, mostly too low, and misses). The 14 free-energy barriers to a layer's decomposition on metals were 51% off, mostly too high, which misses, and is no better than guessing one value for all (rev-vdW-DF2 was 50% off, and misses). The worst was four times too high, in a perfect layer that left its fragments no free site, and 3 more layers gave no value. The 10 chances that a precursor reacts at a collision were 4.2 decades off, too high in 8, which misses, and is no better than guessing one value for all (rev-vdW-DF2 was 4.0 decades off, too high in 8, and misses). About half of those references are our estimates from the dose that saturates a face, whereas the calculation is for its best site. The 12 chances that H₂ or CH₄ reacts at a collision with a metal were 1.6 decades off, too high in 12, which passes (rev-vdW-DF2 was 1.0 decades off, too high in 10, and passes). The 43 full layers' densities were 27% off, which misses. On metals the outcome was right for 42 of 43 molecules that react on heating, and 18 of 27 that leave whole, which misses. Another 5 of its slowest cases hadn't ended. No rate was checked for a precursor of Mo, Ru or Hf, on a native oxide, or for any precursor on a layer.", "Of 30 random early layers that were searched again, twice as hard and from another seed, 28 (nine on conductors) were compared in r²SCAN+rVV10, as the other two had since been given another form. The full layer's count changed in 10 (36%), by one molecule in seven and by two in three, so its density is rough. At the same coverage the mean energy of adding moved by 0.05 eV on average (4% of its mean size), either way. The first molecule's moved by over 0.1 eV in five, and by 0.69 eV (32%) at most.", "Every molecule takes one form, that of the first on the clean face, and counts only if it lies about as close to the face as that. Later reactions, such as further bonds to the face or cross-links, are left out, as are the barriers to adding each molecule. The cell holds a whole number of molecules, so the density comes in steps of 0.56 per nm². A real layer has disorder and gaps that so small a cell can't show.", "Energies are electronic ones, extrapolated to no smearing, with no zero-point, thermal or entropy terms and no spin–orbit coupling. They hold for this slab and coverage, and the slab's size wasn't varied for this case.", "These are calculated steps on ideal slabs, and no forecast of whether or where a film grows, even where the methods agree. A rule that we built on such steps called 22 of 50 published cases of selective deposition rightly (44%), where always saying “no selectivity” gets 25."], "doubts": ["Some of these results are doubtful; see the notes after them."], "coverages": {"about": "An energy of adding is the equation's, for each molecule that was added since the row before, and is negative where that is favourable. Heights are those of each molecule's top atom above the clean face's four highest heavy atoms. The hidden share and the widest opening (a circle's diameter) are of the molecules' van der Waals spheres, seen from straight above. The spacing is the mean distance to the nearest molecule's foot. Charges are Bader's, for each molecule's largest fragment. All but the energies are r²SCAN+rVV10's.", "in_order": [{"molecules": 0, "per_nm2": 0.0, "dipole_e_Å": -0.25, "work_function_eV": 2.81}, {"molecules": 1, "per_nm2": 0.6, "energy_of_adding_eV": {"r²SCAN+rVV10": -2.63, "rev-vdW-DF2": -2.3, "optB88-vdW": -2.51, "RPBE": -1.38}, "bonds_to_the_face": {"O–Ti": {"for_each_molecule": 2.0, "mean_Å": 2.09}}, "heights_Å": [5.4], "spacing_Å": 13.4, "hidden_share": 0.15, "widest_opening_Å": 12.2, "charge_e": -0.76, "dipole_e_Å": -0.27, "work_function_eV": 2.82}, {"molecules": 2, "per_nm2": 1.1, "bonds_to_the_face": {"O–Ti": {"for_each_molecule": 2.0, "mean_Å": 2.09}}, "heights_Å": [4.7, 5.3], "spacing_Å": 6.3, "hidden_share": 0.31, "widest_opening_Å": 8.8, "charge_e": -0.76, "dipole_e_Å": -0.26, "work_function_eV": 2.8}, {"molecules": 3, "per_nm2": 1.7, "bonds_to_the_face": {"O–Ti": {"for_each_molecule": 2.0, "mean_Å": 2.09}}, "heights_Å": [4.6, 4.8, 5.3], "spacing_Å": 6.4, "hidden_share": 0.47, "widest_opening_Å": 7.9, "charge_e": -0.75, "dipole_e_Å": -0.26, "work_function_eV": 2.79}, {"molecules": 4, "per_nm2": 2.2, "bonds_to_the_face": {"O–Ti": {"for_each_molecule": 2.0, "mean_Å": 2.08}}, "heights_Å": [4.8, 4.8, 5.4, 5.4], "spacing_Å": 6.0, "hidden_share": 0.61, "widest_opening_Å": 4.7, "charge_e": -0.75, "dipole_e_Å": -0.28, "work_function_eV": 2.8}, {"molecules": 6, "per_nm2": 3.4, "bonds_to_the_face": {"O–Ti": {"for_each_molecule": 2.0, "mean_Å": 2.07}}, "heights_Å": [4.7, 4.7, 4.7, 5.3, 5.7, 5.7], "spacing_Å": 4.7, "hidden_share": 0.88, "widest_opening_Å": 2.1, "charge_e": -0.72, "dipole_e_Å": -0.34, "work_function_eV": 2.85}, {"molecules": 7, "per_nm2": 3.9, "bonds_to_the_face": {"O–Ti": {"for_each_molecule": 2.0, "mean_Å": 2.06}}, "heights_Å": [4.8, 5.1, 5.3, 5.7, 5.8, 6.7, 6.7], "spacing_Å": 4.4, "hidden_share": 0.92, "widest_opening_Å": 1.2, "charge_e": -0.71, "dipole_e_Å": -0.41, "work_function_eV": 2.92}, {"molecules": 8, "per_nm2": 4.5, "bonds_to_the_face": {"O–Ti": {"for_each_molecule": 2.0, "mean_Å": 2.06}}, "heights_Å": [5.6, 6.1, 6.5, 6.6, 6.7, 6.7, 6.7, 6.8], "spacing_Å": 4.4, "hidden_share": 0.93, "widest_opening_Å": 1.5, "charge_e": -0.7, "dipole_e_Å": -0.49, "work_function_eV": 2.99}, {"molecules": 9, "per_nm2": 5.0, "bonds_to_the_face": {"O–Ti": {"for_each_molecule": 2.0, "mean_Å": 2.06}}, "heights_Å": [5.8, 6.6, 6.6, 6.7, 6.7, 6.7, 6.7, 6.8, 6.9], "spacing_Å": 3.8, "hidden_share": 0.98, "widest_opening_Å": 0.8, "charge_e": -0.7, "dipole_e_Å": -0.56, "work_function_eV": 3.05}, {"molecules": 10, "per_nm2": 5.6, "is": "the full layer", "bonds_to_the_face": {"O–Ti": {"for_each_molecule": 2.0, "mean_Å": 2.05}}, "heights_Å": [6.6, 6.7, 6.7, 6.7, 6.8, 6.8, 6.8, 6.8, 7.1, 7.2], "spacing_Å": 3.5, "hidden_share": 0.98, "widest_opening_Å": 0.8, "charge_e": -0.69, "dipole_e_Å": -0.57, "work_function_eV": 3.05}, {"molecules": 11, "per_nm2": 6.2, "is": "one more than the full layer", "bonds_to_the_face": {"O–Ti": {"for_each_molecule": 1.8, "mean_Å": 2.02}}, "heights_Å": [6.5, 6.7, 6.7, 6.9, 7.0, 7.1, 7.2, 7.2, 7.2, 7.4, 7.7], "spacing_Å": 3.3, "hidden_share": 0.99, "widest_opening_Å": 0.8, "charge_e": -0.67, "dipole_e_Å": -0.92, "work_function_eV": 3.4}]}, "full_layer": {"criterion": "By our own criterion the layer is full once further molecules would each gain over 1.6 eV less than the first, on average. That is, roughly and within bounds of our own, how much more weakly a molecule could bind and still be taken up and stay at 200 °C.", "molecules": 10, "per_nm2": 5.6, "count_by_each_method_among_the_listed_coverages": {"r²SCAN+rVV10": 10, "rev-vdW-DF2": 10, "optB88-vdW": 10, "RPBE": 9}}, "values": [{"quantity": "the energy of adding the first molecule", "eV": {"r²SCAN+rVV10": -2.63, "rev-vdW-DF2": -2.3, "optB88-vdW": -2.51, "RPBE": -1.38}, "agreement": "The slab's 3 methods with dispersion agree on the sign, and span 0.33 eV, or 13% of r²SCAN+rVV10's value. RPBE, without dispersion, has the same sign as r²SCAN+rVV10."}, {"quantity": "the mean energy of adding a molecule, up to the full layer", "eV": {"r²SCAN+rVV10": -2.63, "rev-vdW-DF2": -2.31, "optB88-vdW": -2.6, "RPBE": -1.01}, "agreement": "The slab's 3 methods with dispersion agree on the sign, and span 0.32 eV, or 12% of r²SCAN+rVV10's value. RPBE, without dispersion, has the same sign as r²SCAN+rVV10."}], "notes": ["On a 3×3 mesh of k-points, r²SCAN+rVV10 moves the first molecule's energy by -0.05 eV (2%).", "On a 3×3 mesh of k-points, r²SCAN+rVV10 moves the full layer's mean energy by -0.02 eV (1%).", "optB88-vdW's values are less sure, since the program warned of the cell with 1 molecule, the cell with 2 molecules, the cell with 3 molecules, the cell with 4 molecules, the cell with 6 molecules, the cell with 7 molecules, the cell with 8 molecules, the cell with 9 molecules, the cell with 10 molecules, the cell with 11 molecules and the layer with a hole (density in vacuum).", "rev-vdW-DF2's values are less sure, since the program warned of the cell with 1 molecule, the cell with 2 molecules, the cell with 3 molecules, the cell with 4 molecules, the cell with 6 molecules, the cell with 7 molecules, the cell with 8 molecules, the cell with 9 molecules, the cell with 10 molecules, the cell with 11 molecules and the layer with a hole (density in vacuum).", "RPBE's values are less sure, since the program warned of the cell with 1 molecule, the cell with 2 molecules, the cell with 3 molecules, the cell with 4 molecules, the cell with 6 molecules, the cell with 7 molecules, the cell with 8 molecules, the cell with 9 molecules, the cell with 10 molecules, the cell with 11 molecules and the layer with a hole (density in vacuum)."], "structure": {"about": "The full layer as r²SCAN+rVV10 relaxed it, in Å, without the hydrogens on carbon. The vacuum lies along +z.", "cell_in_the_plane": [[13.36, 0.0], [0.0, 13.36]], "molecules": ["C 9.44 1.73 18.66; C 9.22 1.52 17.17; C 8.82 2.80 16.46; C 8.71 2.70 14.96; O 9.18 1.68 14.39; O 8.18 3.69 14.38", "C 3.79 4.13 18.65; C 3.93 4.54 17.19; C 2.60 4.52 16.47; C 2.64 4.65 14.97; O 1.62 4.22 14.36; O 3.66 5.15 14.42", "C 7.71 10.38 18.50; C 7.81 10.45 16.98; C 7.04 11.64 16.43; C 7.24 11.86 14.95; O 7.84 10.93 14.33; O 6.79 12.92 14.42", "C -0.53 7.21 18.78; C -0.03 7.45 17.36; C -1.16 7.88 16.43; C -0.80 8.00 14.97; O -0.19 7.04 14.42; O -1.20 9.05 14.38", "C 11.36 11.48 18.58; C 11.09 11.75 17.11; C 12.15 12.61 16.47; C 12.07 12.69 14.97; O 11.04 12.22 14.40; O 13.05 13.23 14.38", "C 4.51 8.20 18.79; C 4.74 8.81 17.41; C 4.13 7.94 16.33; C 4.03 8.48 14.93; O 4.99 9.12 14.43; O 2.96 8.16 14.32", "C 5.65 14.17 18.42; C 5.62 14.83 17.05; C 4.29 14.61 16.36; C 4.14 15.11 14.95; O 5.09 15.74 14.41; O 3.04 14.82 14.38", "C 13.07 3.36 18.46; C 12.60 3.07 17.05; C 12.12 4.32 16.33; C 11.61 4.10 14.93; O 11.94 3.02 14.36; O 10.94 5.03 14.40", "C 1.71 10.71 18.65; C 1.71 10.51 17.14; C 2.48 11.62 16.44; C 2.60 11.44 14.95; O 1.63 10.88 14.36; O 3.64 11.88 14.38", "C 7.75 5.68 18.55; C 7.33 6.10 17.15; C 8.48 6.70 16.37; C 8.18 7.12 14.96; O 7.09 6.76 14.42; O 9.10 7.77 14.38"], "atoms_of_the_face_that_they_are_bonded_to": "Ti 0.00 0.02 12.37; Ti 2.67 1.35 12.38; Ti 12.02 9.36 12.37; Ti 1.34 10.69 12.34; Ti 3.99 12.02 12.35; Ti 6.68 -0.04 12.38; Ti 9.34 1.35 12.36; Ti 0.01 6.71 12.38; Ti 2.67 8.03 12.34; Ti 5.33 9.35 12.37; Ti 8.02 10.68 12.35; Ti 10.70 12.04 12.38; Ti 12.02 2.68 12.35; Ti 1.33 4.03 12.36; Ti 4.01 5.34 12.38; Ti 6.69 6.67 12.39; Ti 9.35 8.01 12.37; Ti 5.34 2.65 12.37; Ti 8.01 3.99 12.37; Ti 10.69 5.33 12.36"}, "notes_on_the_results": {"doubts": ["The program warned of the cell with 1 molecule (density in vacuum).", "The program warned of the cell with 2 molecules (density in vacuum).", "The program warned of the cell with 3 molecules (density in vacuum).", "The program warned of the cell with 4 molecules (density in vacuum).", "The program warned of the cell with 6 molecules (density in vacuum).", "The program warned of the cell with 7 molecules (density in vacuum).", "The program warned of the cell with 8 molecules (density in vacuum).", "The program warned of the cell with 9 molecules (density in vacuum).", "The program warned of the cell with 10 molecules (density in vacuum).", "The program warned of the cell with 11 molecules (density in vacuum)."]}, "run_times": ["search for a layer's packing with the learned potential PET-MAD and D3(BJ), 11 runs (173 to 303 atoms): 435 to 2,283 s each on 32 vCPUs (AMD EPYC).", "r²SCAN+rVV10 relaxation, with the learned potential PET-MAD choosing the steps, 3 runs (160 to 277 atoms): 131 to 907 s each on 16 vCPUs (AMD EPYC).", "r²SCAN+rVV10 single point, with a search for lower electronic states, 13 runs (160 to 303 atoms): 982 to 3,214 s each on 16 vCPUs (AMD EPYC, Intel Xeon).", "anneals by molecular dynamics, and relaxations with a learned potential, and not DFT, 10 runs (173 to 303 atoms): 175 to 201 s each on one shared H100.", "r²SCAN+rVV10 start of a relaxation, with the learned potential PET-MAD choosing the steps, 49 runs (173 to 303 atoms): 178 to 1,233 s each on 16 vCPUs (AMD EPYC, Intel Xeon).", "r²SCAN+rVV10 relaxation of a molecule in the DFT code, with the learned potential PET-MAD choosing the steps, 2 runs (2 to 14 atoms): 11 to 38 s each on 8 vCPUs (AMD EPYC, Intel Xeon).", "r²SCAN+rVV10 single point of a molecule in the DFT code, with a search for lower electronic states, 2 runs (2 to 14 atoms): 20 to 39 s each on 8 vCPUs (AMD EPYC, Intel Xeon).", "search for a layer's weakest molecule with the learned potential PET-MAD and D3(BJ) (290 atoms): 419 s on 16 vCPUs (AMD EPYC).", "rev-vdW-DF2 single point, with a search for lower electronic states, 11 runs (160 to 303 atoms): 258 to 1,551 s each on 16 vCPUs (AMD EPYC, Intel Xeon).", "optB88-vdW single point, with a search for lower electronic states, 11 runs (160 to 303 atoms): 417 to 2,424 s each on 16 vCPUs (AMD EPYC, Intel Xeon).", "RPBE single point, with a search for lower electronic states, 11 runs (160 to 303 atoms): 380 to 1,442 s each on 16 vCPUs (AMD EPYC, Intel Xeon).", "rev-vdW-DF2 single point of a molecule in the DFT code, with a search for lower electronic states, 2 runs (2 to 14 atoms): 18 to 67 s each on 8 vCPUs (AMD EPYC, Intel Xeon).", "optB88-vdW single point of a molecule in the DFT code, with a search for lower electronic states, 2 runs (2 to 14 atoms): 16 to 69 s each on 8 vCPUs (AMD EPYC, Intel Xeon).", "RPBE single point of a molecule in the DFT code, with a search for lower electronic states, 2 runs (2 to 14 atoms): 9 to 42 s each on 8 vCPUs (AMD EPYC, Intel Xeon).", "r²SCAN+rVV10 single point, with a search for lower electronic states, 3 runs (160 to 290 atoms): 1,203 to 3,092 s each on 32 vCPUs (AMD EPYC, Intel Xeon)."]}